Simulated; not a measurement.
{"formula": "PtAsTe", "space_group": "P2_13", "property": "relaxed structure and formation energy", "method": {"name": "r²SCAN", "program": "our DFT code", "known_error": "On compounds other than oxides and halides in our tests, it missed measured formation enthalpies by 0.06 eV per atom and volumes by 1.6% on average. Its competing phases and elements may have used any of our builds. Put on one zero, their energies agreed within 0.13 meV per atom in nine of ten, but about one magnetic run in fifty ended in another state."}, "notes": ["A learned potential took the relaxation's first steps, and DFT finished it. No distortion of lower symmetry was looked for, except any that an order of spins or orbitals brings, so the crystal may be unstable against one.", "The values with spin–orbit coupling rest on a further run, with no atom moved. All the others leave it out. In our tests on six compounds, our DFT code and VASP differed by 0.01 eV per atom on average in the coupling's effect on the formation energy.", "The hull is built from a list of measured and predicted phases of these elements, in the same method. Most of those were relaxed by a learned potential and then loosely by DFT, which in a few left the potential's cell as it was.", "In our tests the cohesive energies of 22 transition metals missed by 0.4 eV per atom on average, and a compound carries its elements' errors in proportion.", "The states at the Fermi level are averaged over about 0.1 eV.", "The formation energy is relative to fcc Pt, black As (not its usual form) and trigonal Te.", "Our list of phases has no other structure of this formula, so none was compared."], "structure": {"cell": {"a": 6.364}, "sites": [["Pt", "4a", 0.2652, 0.2652, 0.2652], ["As", "4a", 0.8701, 0.8701, 0.8701], ["Te", "4a", 0.6264, 0.6264, 0.6264]], "relaxed_in": "r²SCAN", "before_relaxation": {"source": "a calculated one from the Alexandria database", "space_group": "P2_13", "cell": {"a": 6.406}, "sites": [["Pt", "4a", 0.2656, 0.2656, 0.2656], ["As", "4a", 0.8699, 0.8699, 0.8699], ["Te", "4a", 0.6254, 0.6254, 0.6254]]}}, "values": {"formation_energy_eV_per_atom": -0.375, "energy_above_hull_meV_per_atom": 136, "cohesive_energy_eV_per_atom": 3.98, "band_gap_eV": 0.0, "states_at_fermi_level_per_eV_per_atom": 0.5, "unenhanced_sommerfeld_coefficient_mJ_per_K2_per_mol_of_atoms": 1.18, "density_g_per_cm3": 10.25, "volume_Å3_per_atom": 21.48, "magnetic_order": "none", "formation_energy_with_spin_orbit_eV_per_atom": -0.349, "band_gap_with_spin_orbit_eV": 0.0, "states_at_fermi_level_with_spin_orbit_per_eV_per_atom": 0.51, "dimensions_of_bonding": 3, "is_polar": false, "nearest_neighbours_Å": {"Pt–As": 2.56, "As–Te": 2.69}, "neighbours": {"Pt": "3 As at 2.56 Å and 3 Te at 2.73 Å [PtAs₃Te₃ octahedron, angles 84 to 99°]", "As": "3 Pt at 2.56 Å and 1 Te at 2.69 Å", "Te": "1 As at 2.69 Å and 3 Pt at 2.73 Å"}, "lowest_mixture_of_other_formulas": [{"formula": "PtAs2", "space_group": "Pa-3", "share_of_atoms": 0.5, "formation_energy_eV_per_atom": -0.592, "structure_is_from": "the Materials Project"}, {"formula": "PtTe2", "space_group": "P-3m1", "share_of_atoms": 0.5, "formation_energy_eV_per_atom": -0.429, "structure_is_from": "the Materials Project"}], "energy_above_that_mixture_meV_per_atom": 136}, "notes_on_the_results": {"notes": ["Through its 3 As, Pt shares corners with 6 Pt (Pt–As–Pt 117°). That count leaves out Te.", "The relaxed crystal is itself among the listed phases, one built by analogy with a form of PtSbTe.", "No lower state came from starting with parallel or opposed spins."]}, "run_times": {"relaxation_and_ground_state": ["The learned potential PET-MAD, first guess at the structure, which DFT may not use (12 atoms): 7 s on 4 vCPUs (AMD EPYC).", "Our DFT code, r²SCAN single point, 6 runs (12 atoms): from 16 s (32 k-points, spin-polarised) to 52 s (432 k-points) on 4 vCPUs (Intel Xeon), summing to 3.0 min.", "Our DFT code, r²SCAN single point, 5 runs (spin-polarised, light settings): from 18 s (24 atoms, 4×4×4 k-mesh) to 54 s (24 atoms, 64 k-points) on 16 vCPUs (Intel Xeon), summing to 3.0 min.", "Our DFT code, r²SCAN relaxation (12 atoms, 128 k-points, 5 steps): 34 s on 4 vCPUs (Intel Xeon).", "Our DFT code, r²SCAN single point with band energies (12 atoms, 250 k-points, bands at 60 k-points): 18 s on 16 vCPUs (Intel Xeon).", "Our DFT code, r²SCAN single point with density of states (12 atoms, 5×5×5 k-mesh, 10×10×10 k-mesh for the density of states): 13 s on 16 vCPUs (Intel Xeon).", "Our DFT code, r²SCAN+SOC single point with density of states (12 atoms, 5×5×5 k-mesh, 10×10×10 k-mesh for the density of states): 50 s on 16 vCPUs (Intel Xeon).", "Together these used 84 vCPU-minutes."]}}